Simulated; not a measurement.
{"formula": "WMo4", "space_group": "I4/m", "property": "orbital make-up of the electronic states", "method": {"name": "r²SCAN, with Löwdin's projections of the states", "program": "our DFT code", "known_error": "In our tests on 61 crystals, our DFT code and VASP agreed within 0.05 eV on a centre and 1 point on a share nine times in ten, but another choice of orbitals often changes a share by 10 to 60% of itself, and typically moves a centre by 0.1 eV, or by 0.3 for an early metal's d and 0.7 for a metal's p."}, "notes": ["Our DFT code projects the states on free atoms' orbitals, made orthogonal by Löwdin's method, and our own script averages over energy, so counts and shares are approximate.", "A shell's centre is the mean energy of the middle 80% of its filled states, over all its element's atoms, and its marks are the means around their 10% and 90% points. Its count includes its share of the bonds, so a formally empty shell has one too.", "Energies are from the Fermi level, and states are counted down to −17 eV. A shell may have gaps between its marks, so its centre is a mean and needn't be a level. Weight in a distant band can pull a mark far out, and the centre too.", "Densities of states are of both spins, and are converged to about 5%, except beside narrow peaks and in dips. Those at the Fermi level are averaged over about 0.1 eV, so beside a steep edge they take in its tail.", "The rest of the states lies in shells that aren't named, such as most elements' outer s, or in no orbital, as between the atoms. Most metals' empty p shells aren't projected on, so their neighbours' counts and shares take in part of that weight.", "These states are calculated without spin–orbit coupling, which would split W 5d."], "structure": {"cell": {"a": 7.055, "c": 3.152}, "sites": [["W", "2a", 0, 0, 0], ["Mo", "8h", 0.1999, 0.3996, 0]], "relaxed_in": "r²SCAN", "starting_structure": "a calculated one from the Alexandria database"}, "values": {"filled_shells": {"W 5d": {"electrons_per_atom": 4.8, "centre_eV": -3.1, "lower_mark_eV": -4.9, "upper_mark_eV": -1.2}, "Mo 4d": {"electrons_per_atom": 5.2, "centre_eV": -3.02, "lower_mark_eV": -4.9, "upper_mark_eV": -1.2}}, "states_at_the_fermi_level_per_eV_per_atom": 0.52, "mean_states_per_eV_per_atom_in_ranges_from_the_fermi_level": {"−1.5 to 0 eV": 0.54, "−0.3 to 0 eV": 0.48, "0 to 0.3 eV": 0.61, "0 to 1.5 eV": 0.89}, "shares_at_the_fermi_level_percent": {"Mo 4d": 72, "W 5d": 14, "the rest": 13}, "states_at_the_fermi_level_per_eV_per_atom_of_its_element": {"W 5d": 0.38, "Mo 4d": 0.47}}, "ground_state": {"method": "r²SCAN", "program": "our DFT code", "energy_above_hull_meV_per_atom": 4, "magnetic_order": "none"}, "notes_on_the_results": {"notes": ["Within 1.5 eV of the Fermi level the density of states, per eV and atom and averaged over about 0.1 eV, is highest (1.18) at +1.40 eV. Within 1.5 eV of the Fermi level it is lowest (0.44) at −0.55 eV."]}, "run_times": {"this_property": ["Our DFT code, r²SCAN single point with density of states (5 atoms, 12×12×12 k-mesh, 23×23×23 k-mesh for the density of states): 26 s on 16 vCPUs (AMD EPYC)."]}}